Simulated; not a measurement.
{"formula": "LaV3O9", "space_group": "P2_1/m", "property": "point defect", "of": {"defect": "N on O's site", "site": ["O", "4f", 0.3883, 0.5926, 0.5598]}, "method": {"name": "HSE06 supercell at one k-point, with the atoms held where r²SCAN left them after a search in PBEsol, and corrected for its size", "program": "VASP 6.6.1, with our DFT code for the band gap and the permittivities, and pydefect 0.10.1 for the correction", "known_error": "Only two deep acceptors' levels were checked, which were 0.06 and 0.13 eV deeper than measured."}, "notes": ["The remaining notes are on the crystal's structure and ground state.", "In our tests on thirteen oxides of pentavalent V, the gap in r²SCAN was from 13% narrower than the measured one to 30% wider, and more often wider."], "caution": "Some of these results are doubtful; see the notes after them.", "structure": {"cell": {"a": 4.974, "b": 9.489, "c": 7.44, "beta": 100.25}, "sites": [["La", "2e", 0.0784, 0.25, 0.0009], ["V", "2e", 0.7358, 0.25, 0.3487], ["V", "4f", 0.4441, 0.5725, 0.3011], ["O", "2e", 0.0654, 0.25, 0.3532], ["O", "2e", 0.6141, 0.25, 0.125], ["O", "2e", 0.7165, 0.25, 0.723], ["O", "4f", 0.2227, 0.0089, 0.1442], ["O", "4f", 0.2817, 0.1096, 0.7815], ["O", "4f", 0.3883, 0.5926, 0.5598]], "relaxed_in": "r²SCAN", "starting_structure": "a calculated one from the Materials Project"}, "values": {"host_band_gap_eV": 4.2, "stable_charges": [3, 2, 1, -1], "further_charges_may_be_stable": true, "transition_levels": [{"charges": "+3/+2", "above_valence_band_eV": 1.64, "below_conduction_band_eV": 2.56}, {"charges": "+2/+1", "above_valence_band_eV": 1.72, "below_conduction_band_eV": 2.48}, {"charges": "+1/-1", "above_valence_band_eV": 2.12, "below_conduction_band_eV": 2.08}]}, "ground_state": {"method": "r²SCAN", "program": "our DFT code", "energy_above_hull_meV_per_atom": 14, "magnetic_order": "none"}, "notes_on_the_results": {"notes": ["Charges from +3 to −1 were calculated, in a supercell of 78 atoms whose images lie 9.5 Å apart. There, at one mean-value k-point, away from Γ, VASP relaxed 16 defect structures with PBEsol, and then, with r²SCAN, the best at each charge that the defect held. A relaxation stops, often at its first step in the second functional, once it is predicted to gain under 4 meV more in the first or 8 meV in the second, and that gain is counted. One that runs out of steps may have up to 50 meV left. The size correction (after Kumagai and Oba) uses a static permittivity of 10 to 20 by axis. Of three sites it is on the one that is lowest at a charge of −1, by 0.51 and 0.75 eV in PBEsol. Its other charges were started only there, and on another site its levels may differ. Of the six sites that O has, only three were calculated.", "VASP then ran HSE06 on five of the defect's structures and on the perfect cell, with the atoms held. Those are the states that were stable in r²SCAN or might become so, and the hybrid hasn't tested any other charge. The valence-band top is the perfect cell's highest level, moved by r²SCAN's step from its k-point to the true top, and the gap of 4.2 eV is HSE06's by our DFT code.", "As the Fermi level rises through the gap, the defect's charge goes from +3 to +2, then +1, then −1. (+3/+2) lies 1.64 eV above the valence-band top and 2.56 eV below the conduction-band bottom. (+2/+1) lies 1.72 eV above the valence-band top and 2.48 eV below the conduction-band bottom. (+1/−1) lies 2.12 eV above the valence-band top and 2.08 eV below the conduction-band bottom. It takes more than one electron at once (negative U), and there the charge 0 lies 0.24 eV higher.", "Counting from the valence-band top, the study from r²SCAN's energies, in the same gap, has (+3/+2) at 1.56 eV; (+2/+1) at 1.81 eV; (+1/−1) at 1.98 eV.", "At a charge of −1, it has 3 V at 1.79 to 1.97 Å, where O had 3 V at 1.80 to 2.00 Å. At a charge of +1, it has 1 O at 1.38 Å and 3 V at 1.93 to 2.13 Å, where O had 3 V at 1.80 to 2.00 Å, and lies 0.3 Å off the site, and one O atom has moved 1.1 Å towards the defect's site. At a charge of +2, with one unpaired electron and 83% of the atoms' spin on one N, one O and one V, it has 1 O at 1.26 Å and 1 V at 2.01 Å, where O had 3 V at 1.80 to 2.00 Å (of which 2 V are now 2.05 to 2.46 Å away), and lies 0.5 Å off the site, and one V atom has moved 1.1 Å off its site. At a charge of +3, it has 1 O at 1.19 Å and 1 V at 2.11 Å, where O had 3 V at 1.80 to 2.00 Å (of which 2 V are now 2.09 to 2.99 Å away), and lies 0.9 Å off the site, and one V atom has moved 1.3 Å off its site.", "At a charge of +3, HSE06 leaves a force of 1.0 eV/Å, net of any in the perfect cell, on an atom, so that state might gain up to some tenths of an eV by relaxing.", "No charge more positive than +3 was calculated, though it may reach one, so a level may be missing. Only the nearest neighbours are listed, so longer bonds may be left out.", "The charge +2 is stable by only 0.04 eV, which is within this method's error, so it may not be stable at all. In such a compound of V, HSE06's gap may be too wide as well as too narrow, and the levels' depths err with it."]}, "run_times": {"this_property": ["Our DFT code, r²SCAN single point (26 atoms, 24 k-points): 10 s on 4 vCPUs (AMD EPYC).", "Our DFT code, HSE06 single point with band energies (26 atoms, 24 k-points, bands at 3 k-points): 2.2 min on 16 vCPUs (AMD EPYC).", "Our DFT code, r²SCAN single point with band energies (26 atoms, 63 k-points, bands at 4 k-points): 9 s on 16 vCPUs (AMD EPYC).", "Our DFT code, r²SCAN DFPT Γ-point phonons, permittivity and Born charges with their ground state (26 atoms, 48 k-points, further k-points of its own for the field's response): 98 s on 16 vCPUs (AMD EPYC).", "pydefect, finite-size charge corrections, 21 runs: 2 to 4 s each on 4 vCPUs (AMD EPYC), summing to 58 s.", "Its runs, timed or not, include those on the perfect crystal, and the semilocal search for the defect's structures."]}}